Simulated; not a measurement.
{"formula": "LaAcTh2Sb4", "space_group": "P2/m", "property": "Mössbauer parameters", "of": {"nucleus": "121Sb"}, "method": {"name": "r²SCAN+rVV10", "program": "dft", "known_error": "In our tests its isomer shifts missed 16 measured ones by 0.5 mm/s on average, and its quadrupole couplings missed 83 measured ones of various elements, three of them Sb's, by 10% in the median."}, "notes": ["The parameters are for atoms at rest. Velocities are for the γ ray of 37.13 keV. The coupling is eQVzz, for the ground level's tabulated quadrupole moment Q of −543 mb (Stone, IAEA, INDC(NDS)-0833, 2021). A site's number counts its element's sites in the structure's order.", "The isomer shift is against InSb, from the density at the nucleus by a straight line that is fitted to the measured shifts of 16 sites. In our tests that line put InSb itself at +0.47 mm/s, and not at zero. How well it ranks similar crystals hasn't been tested.", "Spin–orbit coupling is left out, which can move the gradients at and beside Th and Sb. In our tests it moved some heavy elements' by next to nothing, and Bi's in Bi₂Se₃ by over half."], "structure": {"cell": {"a": 7.933, "b": 4.58, "c": 7.978, "beta": 109.36}, "sites": [["La", "1a", 0, 0, 0], ["Ac", "1e", 0.5, 0.5, 0], ["Th", "1f", 0, 0.5, 0.5], ["Th", "1g", 0.5, 0, 0.5], ["Sb", "2m", 0.2416, 0, 0.7364], ["Sb", "2n", 0.2498, 0.5, 0.2605]], "relaxed_in": "r²SCAN+rVV10", "starting_structure": "a calculated one from the Alexandria database"}, "values": {"sites": {"Sb1": {"isomer_shift_mm_per_s": 1.28, "quadrupole_coupling_mm_per_s": -0.67, "Vzz_1e21_V_per_m2": 1.53, "asymmetry": 0.01, "Vzz_axis": "along its bonds to La and Th"}, "Sb2": {"isomer_shift_mm_per_s": 1.27, "quadrupole_coupling_mm_per_s": 0.67, "Vzz_1e21_V_per_m2": -1.52, "asymmetry": 0.02, "Vzz_axis": "along its bonds to Ac and Th"}}, "mean_isomer_shift_mm_per_s": 1.27}, "ground_state": {"method": "r²SCAN+rVV10", "program": "dft", "energy_above_hull_meV_per_atom": 3, "magnetic_order": "none"}, "notes_on_the_results": {"notes": ["By Löwdin's projections, Sb1's valence shell holds 1.48 s and 3.79 p electrons, of which the p orbital along the axis of Vzz holds 1.25 electrons, and the two across it 1.27 each on average; Sb2's valence shell holds 1.50 s and 3.81 p electrons, of which the p orbital along the axis of Vzz holds 1.28 electrons, and the two across it 1.27 each on average. These counts move charge from anions to cations, so they compare only between sites with like neighbours, and to about 0.03 electron. In our tests an imbalance of under 0.2 electron followed the gradient poorly. In a few test crystals an s electron was worth about −19 mm/s of shift, and a p electron +1."]}, "run_times": {"this_property": ["r²SCAN+rVV10 single point with electric field gradients, 2 runs (8 atoms): 43 s (686 k-points) and 78 s (1,458 k-points) on 16 vCPUs (Intel Xeon).", "r²SCAN+rVV10 single point (8 atoms, 336 k-points): 45 s on 16 vCPUs (Intel Xeon).", "Together these used 44 vCPU-minutes."]}}